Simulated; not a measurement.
{"material": "amorphous Al₀.₉Mg₀.₁O₁.₄₅ on GaN", "family": "amorphous insulators on GaN and silicon carbide", "design": {"channel": "GaN", "host": "Al", "guest": "Mg", "share": 0.1, "nitrogen": 0}, "what": "one periodic stack of amorphous Al₀.₉Mg₀.₁O₁.₄₅ and GaN(0001), with two interfaces", "formula": "Al48Ga120Mg5H18N120O86", "method": "Quenched from the melt with the learned potential PET-MAD, and partly relaxed in r²SCAN with the channel's inner planes held. The barriers use this stack's line-up, HSE06 edges for the channel, and dielectric-dependent PBE0 edges for the vibrating glass. The channel is two mirrored halves, whose backs are capped with hydrogen and face each other across a gap.", "check_against_measurements": {"summary": "Barriers for holes were compared with 18 photoemission values from three groups, mostly of simple oxides on GaN. A change of insulator within one group's values was 0.63 eV off, against 1.03 eV for predicting no change, but among the metal oxides alone it was hardly better than predicting no change. Barriers for electrons failed the same check (1.6 eV off, no better than no change), and oxynitrides, the interface's own dipole and the other properties are unchecked.", "properties": {"barrier for holes": {"bar": "missed, with an error in a change of 0.63 eV, where 0.5 was allowed and predicting no change gives 1.03", "least_change_taken_as_resolved": "0.65 eV"}}, "failed": {"barrier for electrons": "an error in a change of 1.63 eV, against a bar of 0.50 and 1.60 for predicting no change"}}, "known_limit": "Against 12 measured cases on GaN and SiC, ten of this method's conduction edges were within about 0.8 eV, as often high as low. MgO's was about 3 eV too low, and that of an oxide of Al and Ti 1.5 eV too high. So a change in the barrier for electrons between insulators was no better than predicting none.", "caveats": ["By our own rule, a cell is partly crystallised if its cations' strongest Bragg peak is over half a perfect crystal's. Glassy ones have 0.15 to 0.4 of it, and some lie between.", "The hybrid's gaps of these glasses can miss those of real films by about 2 eV either way. Silica's is 9.9 eV against a measured 8.9 (Afanas'ev and Stesmans, 2000), and MgO's barriers on GaN are 2.3 eV for holes and 0.1 for electrons, against a measured 1.2 and 2.8 (Supardan and colleagues, 2019)."], "against_photoemission": "This very pair wasn't compared. In the check's Al₂O₃ on GaN, the insulator's conduction edge over the channel's valence edge is 0.13 eV above the median of 3 series of measurements (whose values span 0.8 eV), and the barrier for holes is within 0.1 eV of the median of 2 series of measurements (whose values span 0.8 eV). This design may miss by another amount.", "quench_ps": 13.8, "partly_crystallised": false, "strongest_bragg_peak_of_the_cations": 0.176, "barriers_ev": {"electrons": 1.902, "holes": 2.03}, "r2scan_gap_at_one_k_point_ev": 2.418, "largest_force_left_ev_angstrom": 0.129, "structure_from_learned_potential": {"lattice_angstrom": [[9.567, 5.524, 0.0], [-9.567, 5.524, 0.0], [0.0, 0.0, 45.643]], "sites_fractional": [["Ga", 0.9996, 0.4956, 0.6151], ["Ga", 0.1595, 0.8306, 0.6142], ["Ga", 0.9995, 0.9966, 0.6166], ["Ga", 0.1626, 0.3301, 0.6154], ["Ga", 0.3286, 0.6602, 0.6137], ["Ga", 0.3351, 0.1724, 0.6151], ["Ga", 0.4976, 0.4962, 0.6133], ["Ga", 0.6658, 0.8337, 0.6142], ["Ga", 0.4906, 0.9936, 0.615], ["Ga", 0.6696, 0.3379, 0.6155], ["Ga", 0.8279, 0.665, 0.613], ["Ga", 0.8322, 0.167, 0.6123], ["N", 0.1632, 0.6654, 0.6006], ["N", 0.3268, 0.9994, 0.6012], ["N", 0.164, 0.1641, 0.6016], ["N", 0.3297, 0.4956, 0.6005], ["N", 0.4964, 0.8305, 0.6011], ["N", 0.5038, 0.3344, 0.5995], ["N", 0.6628, 0.6658, 0.5999], ["N", 0.8342, 0.9979, 0.6007], ["N", 0.6594, 0.1632, 0.6016], ["N", 0.8354, 0.5015, 0.6009], ["N", 0.9956, 0.8307, 0.6004], ["N", 0.0006, 0.3329, 0.5994], ["Ga", 0.1658, 0.6663, 0.5579], ["Ga", 0.3325, 0.0004, 0.5581], ["Ga", 0.1662, 0.1663, 0.5585], ["Ga", 0.3325, 0.499, 0.5578], ["Ga", 0.4997, 0.8332, 0.5579], ["Ga", 0.5009, 0.3334, 0.5575], ["Ga", 0.6659, 0.6665, 0.5574], ["Ga", 0.8341, 0.9994, 0.5579], ["Ga", 0.6652, 0.1664, 0.5582], ["Ga", 0.8337, 0.4998, 0.5579], ["Ga", 0.9996, 0.8335, 0.5577], ["Ga", 0.0009, 0.3338, 0.5574], ["N", 0.0, 0.5, 0.5438], ["N", 0.1667, 0.8333, 0.5438], ["N", 0.0, 0.0, 0.5438], ["N", 0.1667, 0.3333, 0.5438], ["N", 0.3333, 0.6667, 0.5438], ["N", 0.3333, 0.1667, 0.5438], ["N", 0.5, 0.5, 0.5438], ["N", 0.6667, 0.8333, 0.5438], ["N", 0.5, 0.0, 0.5438], ["N", 0.6667, 0.3333, 0.5438], ["N", 0.8333, 0.6667, 0.5438], ["N", 0.8333, 0.1667, 0.5438], ["Ga", 0.0, 0.5, 0.5009], ["Ga", 0.1667, 0.8333, 0.5009], ["Ga", 0.0, 0.0, 0.5009], ["Ga", 0.1667, 0.3333, 0.5009], ["Ga", 0.3333, 0.6667, 0.5009], ["Ga", 0.3333, 0.1667, 0.5009], ["Ga", 0.5, 0.5, 0.5009], ["Ga", 0.6667, 0.8333, 0.5009], ["Ga", 0.5, 0.0, 0.5009], ["Ga", 0.6667, 0.3333, 0.5009], ["Ga", 0.8333, 0.6667, 0.5009], ["Ga", 0.8333, 0.1667, 0.5009], ["N", 0.1667, 0.6667, 0.4869], ["N", 0.3333, 1.0, 0.4869], ["N", 0.1667, 0.1667, 0.4869], ["N", 0.3333, 0.5, 0.4869], ["N", 0.5, 0.8333, 0.4869], ["N", 0.5, 0.3333, 0.4869], ["N", 0.6667, 0.6667, 0.4869], ["N", 0.8333, 1.0, 0.4869], ["N", 0.6667, 0.1667, 0.4869], ["N", 0.8333, 0.5, 0.4869], ["N", 0.0, 0.8333, 0.4869], ["N", 1.0, 0.3333, 0.4869], ["Ga", 0.1667, 0.6667, 0.444], ["Ga", 0.3333, 1.0, 0.444], ["Ga", 0.1667, 0.1667, 0.444], ["Ga", 0.3333, 0.5, 0.444], ["Ga", 0.5, 0.8333, 0.444], ["Ga", 0.5, 0.3333, 0.444], ["Ga", 0.6667, 0.6667, 0.444], ["Ga", 0.8333, 1.0, 0.444], ["Ga", 0.6667, 0.1667, 0.444], ["Ga", 0.8333, 0.5, 0.444], ["Ga", 0.0, 0.8333, 0.444], ["Ga", 1.0, 0.3333, 0.444], ["N", 0.0, 0.5, 0.43], ["N", 0.1667, 0.8333, 0.43], ["N", 0.0, 0.0, 0.43], ["N", 0.1667, 0.3333, 0.43], ["N", 0.3333, 0.6667, 0.43], ["N", 0.3333, 0.1667, 0.43], ["N", 0.5, 0.5, 0.43], ["N", 0.6667, 0.8333, 0.43], ["N", 0.5, 0.0, 0.43], ["N", 0.6667, 0.3333, 0.43], ["N", 0.8333, 0.6667, 0.43], ["N", 0.8333, 0.1667, 0.43], ["Ga", 0.0, 0.5, 0.3871], ["Ga", 0.1667, 0.8333, 0.3871], ["Ga", 0.0, 0.0, 0.3871], ["Ga", 0.1667, 0.3333, 0.3871], ["Ga", 0.3333, 0.6667, 0.3871], ["Ga", 0.3333, 0.1667, 0.3871], ["Ga", 0.5, 0.5, 0.3871], ["Ga", 0.6667, 0.8333, 0.3871], ["Ga", 0.5, 0.0, 0.3871], ["Ga", 0.6667, 0.3333, 0.3871], ["Ga", 0.8333, 0.6667, 0.3871], ["Ga", 0.8333, 0.1667, 0.3871], ["N", 0.1667, 0.6667, 0.3731], ["N", 0.3333, 1.0, 0.3731], ["N", 0.1667, 0.1667, 0.3731], ["N", 0.3333, 0.5, 0.3731], ["N", 0.5, 0.8333, 0.3731], ["N", 0.5, 0.3333, 0.3731], ["N", 0.6667, 0.6667, 0.3731], ["N", 0.8333, 1.0, 0.3731], ["N", 0.6667, 0.1667, 0.3731], ["N", 0.8333, 0.5, 0.3731], ["N", 0.0, 0.8333, 0.3731], ["N", 1.0, 0.3333, 0.3731], ["H", 0.3333, 1.0, 0.3507], ["H", 0.1667, 0.1667, 0.3507], ["H", 0.3333, 0.5, 0.3507], ["H", 0.5, 0.8333, 0.3507], ["H", 0.6667, 0.6667, 0.3507], ["H", 0.6667, 0.1667, 0.3507], ["H", 0.8333, 0.5, 0.3507], ["H", 0.0, 0.8333, 0.3507], ["H", 1.0, 0.3333, 0.3507], ["Ga", 0.0079, 0.5014, 0.9998], ["Ga", 0.1657, 0.8315, 0.0007], ["Ga", 0.9999, 0.9974, 0.0016], ["Ga", 0.1716, 0.3386, 0.0009], ["Ga", 0.3378, 0.6668, 0.0012], ["Ga", 0.3295, 0.1632, 0.9976], ["Ga", 0.5041, 0.4964, 0.9971], ["Ga", 0.6748, 0.8347, 0.0011], ["Ga", 0.507, 0.0036, 0.0024], ["Ga", 0.6704, 0.3334, 0.9986], ["Ga", 0.8361, 0.6616, 0.0003], ["Ga", 0.8424, 0.1705, 0.0014], ["N", 0.1729, 0.6691, 0.0146], ["N", 0.3353, 0.9993, 0.013], ["N", 0.1662, 0.1679, 0.014], ["N", 0.342, 0.5018, 0.0137], ["N", 0.5055, 0.8335, 0.0143], ["N", 0.4996, 0.3284, 0.0126], ["N", 0.6694, 0.6642, 0.0129], ["N", 0.8357, 0.0018, 0.0149], ["N", 0.6739, 0.1693, 0.0147], ["N", 0.8379, 0.4969, 0.0142], ["N", 0.999, 0.8295, 0.0153], ["N", 0.0048, 0.3364, 0.015], ["Ga", 0.1672, 0.667, 0.0571], ["Ga", 0.3332, 0.0004, 0.0565], ["Ga", 0.1671, 0.1672, 0.0567], ["Ga", 0.3352, 0.5001, 0.0567], ["Ga", 0.5006, 0.8331, 0.0571], ["Ga", 0.4998, 0.3324, 0.0557], ["Ga", 0.6667, 0.6654, 0.0564], ["Ga", 0.8337, 0.0004, 0.0575], ["Ga", 0.6682, 0.1682, 0.0572], ["Ga", 0.8338, 0.499, 0.0567], ["Ga", 0.9995, 0.8323, 0.0574], ["Ga", 0.0007, 0.3342, 0.0574], ["N", 0.0, 0.5, 0.0709], ["N", 0.1667, 0.8333, 0.0709], ["N", 0.0, 0.0, 0.0709], ["N", 0.1667, 0.3333, 0.0709], ["N", 0.3333, 0.6667, 0.0709], ["N", 0.3333, 0.1667, 0.0709], ["N", 0.5, 0.5, 0.0709], ["N", 0.6667, 0.8333, 0.0709], ["N", 0.5, 0.0, 0.0709], ["N", 0.6667, 0.3333, 0.0709], ["N", 0.8333, 0.6667, 0.0709], ["N", 0.8333, 0.1667, 0.0709], ["Ga", 0.0, 0.5, 0.1138], ["Ga", 0.1667, 0.8333, 0.1138], ["Ga", 0.0, 0.0, 0.1138], ["Ga", 0.1667, 0.3333, 0.1138], ["Ga", 0.3333, 0.6667, 0.1138], ["Ga", 0.3333, 0.1667, 0.1138], ["Ga", 0.5, 0.5, 0.1138], ["Ga", 0.6667, 0.8333, 0.1138], ["Ga", 0.5, 0.0, 0.1138], ["Ga", 0.6667, 0.3333, 0.1138], ["Ga", 0.8333, 0.6667, 0.1138], ["Ga", 0.8333, 0.1667, 0.1138], ["N", 0.1667, 0.6667, 0.1278], ["N", 0.3333, 1.0, 0.1278], ["N", 0.1667, 0.1667, 0.1278], ["N", 0.3333, 0.5, 0.1278], ["N", 0.5, 0.8333, 0.1278], ["N", 0.5, 0.3333, 0.1278], ["N", 0.6667, 0.6667, 0.1278], ["N", 0.8333, 1.0, 0.1278], ["N", 0.6667, 0.1667, 0.1278], ["N", 0.8333, 0.5, 0.1278], ["N", 0.0, 0.8333, 0.1278], ["N", 1.0, 0.3333, 0.1278], ["Ga", 0.1667, 0.6667, 0.1707], ["Ga", 0.3333, 1.0, 0.1707], ["Ga", 0.1667, 0.1667, 0.1707], ["Ga", 0.3333, 0.5, 0.1707], ["Ga", 0.5, 0.8333, 0.1707], ["Ga", 0.5, 0.3333, 0.1707], ["Ga", 0.6667, 0.6667, 0.1707], ["Ga", 0.8333, 1.0, 0.1707], ["Ga", 0.6667, 0.1667, 0.1707], ["Ga", 0.8333, 0.5, 0.1707], ["Ga", 0.0, 0.8333, 0.1707], ["Ga", 1.0, 0.3333, 0.1707], ["N", 0.0, 0.5, 0.1847], ["N", 0.1667, 0.8333, 0.1847], ["N", 0.0, 0.0, 0.1847], ["N", 0.1667, 0.3333, 0.1847], ["N", 0.3333, 0.6667, 0.1847], ["N", 0.3333, 0.1667, 0.1847], ["N", 0.5, 0.5, 0.1847], ["N", 0.6667, 0.8333, 0.1847], ["N", 0.5, 0.0, 0.1847], ["N", 0.6667, 0.3333, 0.1847], ["N", 0.8333, 0.6667, 0.1847], ["N", 0.8333, 0.1667, 0.1847], ["Ga", 0.0, 0.5, 0.2276], ["Ga", 0.1667, 0.8333, 0.2276], ["Ga", 0.0, 0.0, 0.2276], ["Ga", 0.1667, 0.3333, 0.2276], ["Ga", 0.3333, 0.6667, 0.2276], ["Ga", 0.3333, 0.1667, 0.2276], ["Ga", 0.5, 0.5, 0.2276], ["Ga", 0.6667, 0.8333, 0.2276], ["Ga", 0.5, 0.0, 0.2276], ["Ga", 0.6667, 0.3333, 0.2276], ["Ga", 0.8333, 0.6667, 0.2276], ["Ga", 0.8333, 0.1667, 0.2276], ["N", 0.1667, 0.6667, 0.2416], ["N", 0.3333, 1.0, 0.2416], ["N", 0.1667, 0.1667, 0.2416], ["N", 0.3333, 0.5, 0.2416], ["N", 0.5, 0.8333, 0.2416], ["N", 0.5, 0.3333, 0.2416], ["N", 0.6667, 0.6667, 0.2416], ["N", 0.8333, 1.0, 0.2416], ["N", 0.6667, 0.1667, 0.2416], ["N", 0.8333, 0.5, 0.2416], ["N", 0.0, 0.8333, 0.2416], ["N", 1.0, 0.3333, 0.2416], ["H", 0.3333, 1.0, 0.264], ["H", 0.1667, 0.1667, 0.264], ["H", 0.3333, 0.5, 0.264], ["H", 0.5, 0.8333, 0.264], ["H", 0.6667, 0.6667, 0.264], ["H", 0.6667, 0.1667, 0.264], ["H", 0.8333, 0.5, 0.264], ["H", 0.0, 0.8333, 0.264], ["H", 1.0, 0.3333, 0.264], ["Al", 0.4939, 0.9411, 0.8453], ["O", 0.0357, 0.9892, 0.7614], ["O", 0.1674, 0.3809, 0.9618], ["O", 0.1642, 0.3299, 0.6564], ["Mg", 0.5162, 0.1784, 0.6698], ["Al", 0.9759, 0.7803, 0.674], ["O", 0.9961, 0.9102, 0.9132], ["O", 0.72, 0.1851, 0.7534], ["Al", 0.5877, 0.0717, 0.7294], ["O", 0.0521, 0.5407, 0.9601], ["Al", 0.9655, 0.6696, 0.7958], ["O", 0.8895, 0.4432, 0.8677], ["Al", 0.6692, 0.5474, 0.9357], ["O", 0.3258, 0.9862, 0.7919], ["O", 0.5276, 0.2931, 0.792], ["O", 0.6452, 0.9619, 0.8589], ["O", 0.0564, 0.0783, 0.8175], ["O", 0.4581, 0.9351, 0.7512], ["O", 0.6727, 0.8258, 0.6548], ["O", 0.7498, 0.7172, 0.9182], ["Al", 0.3332, 0.8572, 0.9044], ["Al", 0.1415, 0.9794, 0.9414], ["Al", 0.4436, 0.1418, 0.8122], ["Al", 0.0213, 0.0765, 0.8921], ["Mg", 0.7188, 0.3343, 0.8925], ["O", 0.8243, 0.3003, 0.7008], ["O", 0.5045, 0.5085, 0.6537], ["O", 0.1218, 0.8223, 0.9606], ["O", 0.2873, 0.7004, 0.7727], ["O", 0.1159, 0.019, 0.8661], ["O", 0.5156, 0.4779, 0.957], ["O", 0.6789, 0.3115, 0.9591], ["O", 0.3012, 0.1588, 0.7561], ["O", 0.4779, 0.1224, 0.7106], ["O", 0.3769, 0.2234, 0.6535], ["Al", 0.937, 0.3345, 0.7313], ["O", 0.332, 0.5596, 0.8108], ["O", 0.832, 0.003, 0.9064], ["Al", 0.3958, 0.3149, 0.7773], ["O", 0.3632, 0.687, 0.96], ["Al", 0.7216, 0.1532, 0.791], ["O", 0.3437, 0.1464, 0.842], ["O", 0.1417, 0.8086, 0.6567], ["O", 0.0661, 0.8414, 0.8067], ["O", 0.4527, 0.6833, 0.7367], ["O", 0.8467, 0.1687, 0.6514], ["Al", 0.3984, 0.4651, 0.8279], ["O", 0.4466, 0.9733, 0.6556], ["O", 0.8996, 0.6899, 0.7597], ["O", 0.5562, 0.0587, 0.8125], ["O", 0.1707, 0.5327, 0.8605], ["Al", 0.7436, 0.659, 0.8335], ["O", 0.6212, 0.3179, 0.8538], ["O", 0.0806, 0.4176, 0.7046], ["O", 0.86, 0.1904, 0.9593], ["O", 0.1032, 0.1805, 0.9232], ["O", 0.2943, 0.3088, 0.8078], ["Al", 0.3017, 0.065, 0.8792], ["O", 0.2524, 0.9578, 0.9133], ["O", 0.8168, 0.5634, 0.8175], ["Mg", 0.0042, 0.1325, 0.7818], ["O", 0.9876, 0.457, 0.6549], ["Al", 0.7858, 0.4071, 0.836], ["O", 0.4677, 0.3689, 0.7101], ["O", 0.3911, 0.9635, 0.8718], ["O", 0.0101, 0.303, 0.7653], ["Al", 0.3039, 0.7851, 0.739], ["O", 0.3408, 0.4874, 0.6961], ["Al", 0.2238, 0.545, 0.9363], ["Al", 0.6922, 0.1701, 0.9477], ["Al", 0.4691, 0.5253, 0.723], ["O", 0.1567, 0.8148, 0.7441], ["Al", 0.9928, 0.9105, 0.8321], ["O", 0.7492, 0.8436, 0.7521], ["O", 0.8304, 0.6171, 0.9598], ["O", 0.6331, 0.6717, 0.7056], ["Al", 0.0003, 0.6548, 0.946], ["Al", 0.8466, 0.438, 0.6775], ["O", 0.2995, 0.6614, 0.6539], ["Al", 0.2307, 0.55, 0.6867], ["Al", 0.0505, 0.051, 0.6911], ["O", 0.8018, 0.8104, 0.8124], ["O", 0.9496, 0.1287, 0.6969], ["O", 0.5531, 0.0063, 0.9627], ["O", 0.8044, 0.0554, 0.7935], ["Al", 0.6195, 0.8081, 0.7252], ["O", 0.8811, 0.7639, 0.8589], ["O", 0.052, 0.4026, 0.9113], ["Mg", 0.3267, 0.3107, 0.9319], ["Al", 0.0234, 0.2699, 0.9384], ["Al", 0.5057, 0.3709, 0.8731], ["O", 0.2653, 0.7227, 0.7027], ["O", 0.2145, 0.6754, 0.9103], ["Al", 0.8957, 0.7435, 0.8963], ["Al", 0.5204, 0.8385, 0.9491], ["Al", 0.368, 0.1911, 0.7204], ["O", 0.5411, 0.8019, 0.7906], ["O", 0.0107, 0.9614, 0.6564], ["Al", 0.6501, 0.6627, 0.6672], ["O", 0.083, 0.2273, 0.8673], ["Al", 0.2255, 0.6228, 0.8261], ["Al", 0.9952, 0.6507, 0.7335], ["O", 0.2774, 0.1372, 0.959], ["O", 0.3533, 0.8014, 0.8269], ["Al", 0.9888, 0.2876, 0.6748], ["O", 0.2251, 0.1662, 0.6983], ["Mg", 0.763, 0.0095, 0.6765], ["O", 0.3364, 0.3813, 0.8612], ["O", 0.8271, 0.321, 0.8074], ["Al", 0.3419, 0.3432, 0.6758], ["O", 0.6889, 0.3497, 0.6562], ["O", 0.6364, 0.96, 0.7094], ["O", 0.6958, 0.1615, 0.9095], ["O", 0.3079, 0.474, 0.9131], ["O", 0.9661, 0.871, 0.7071], ["Al", 0.7211, 0.8771, 0.7899], ["Al", 0.4127, 0.8785, 0.7898], ["O", 0.6783, 0.8448, 0.9592], ["Al", 0.0482, 0.5385, 0.8886], ["O", 0.5062, 0.8746, 0.9125], ["Al", 0.1975, 0.1911, 0.8407], ["Al", 0.1784, 0.9645, 0.7723], ["O", 0.3859, 0.2317, 0.8967], ["Al", 0.199, 0.4004, 0.8818], ["O", 0.9658, 0.6369, 0.9077], ["O", 0.6389, 0.4556, 0.9022], ["O", 0.5712, 0.5395, 0.841], ["Al", 0.8345, 0.8888, 0.9357], ["Al", 0.9785, 0.4218, 0.7848], ["Al", 0.3004, 0.8137, 0.6682], ["Al", 0.9054, 0.8433, 0.7444], ["O", 0.9745, 0.9634, 0.9624], ["O", 0.9611, 0.4927, 0.7506], ["O", 0.9336, 0.6137, 0.6968], ["O", 0.4388, 0.4846, 0.7628], ["O", 0.0625, 0.5766, 0.8063], ["Al", 0.4091, 0.6346, 0.775], ["O", 0.8135, 0.6745, 0.6545], ["Al", 0.6767, 0.003, 0.8949]]}, "structure_after_r2scan": {"lattice_angstrom": [[9.567, 5.524, 0.0], [-9.567, 5.524, 0.0], [0.0, 0.0, 45.643]], "sites_fractional": [["Ga", 0.9992, 0.4955, 0.6152], ["Ga", 0.1591, 0.8312, 0.6145], ["Ga", 0.9996, 0.9971, 0.6168], ["Ga", 0.1621, 0.3301, 0.6156], ["Ga", 0.3282, 0.6607, 0.6143], ["Ga", 0.3349, 0.1731, 0.6154], ["Ga", 0.4975, 0.4968, 0.6137], ["Ga", 0.6659, 0.8342, 0.6144], ["Ga", 0.4904, 0.9941, 0.6151], ["Ga", 0.6696, 0.3384, 0.6157], ["Ga", 0.8277, 0.6657, 0.6134], ["Ga", 0.8326, 0.1671, 0.6125], ["N", 0.1632, 0.666, 0.6008], ["N", 0.3264, 0.9999, 0.6013], ["N", 0.1639, 0.1644, 0.6017], ["N", 0.3294, 0.4962, 0.6008], ["N", 0.4961, 0.8306, 0.6013], ["N", 0.5038, 0.3352, 0.5997], ["N", 0.6627, 0.6662, 0.6], ["N", 0.8343, 0.998, 0.6008], ["N", 0.6597, 0.1636, 0.6017], ["N", 0.8352, 0.5022, 0.601], ["N", 0.9955, 0.8311, 0.6006], ["N", 0.0005, 0.3331, 0.5994], ["Ga", 0.1657, 0.6663, 0.5581], ["Ga", 0.3324, 0.0004, 0.5583], ["Ga", 0.1661, 0.1663, 0.5586], ["Ga", 0.3325, 0.499, 0.558], ["Ga", 0.4997, 0.8332, 0.5582], ["Ga", 0.5009, 0.3335, 0.5577], ["Ga", 0.666, 0.6666, 0.5576], ["Ga", 0.8342, 0.9995, 0.5581], ["Ga", 0.6651, 0.1664, 0.5584], ["Ga", 0.8337, 0.5, 0.5581], ["Ga", 0.9997, 0.8336, 0.5579], ["Ga", 0.001, 0.3339, 0.5575], ["N", 0.0, 0.5, 0.5438], ["N", 0.1667, 0.8333, 0.5438], ["N", 0.0, 0.0, 0.5438], ["N", 0.1667, 0.3333, 0.5438], ["N", 0.3333, 0.6667, 0.5438], ["N", 0.3333, 0.1667, 0.5438], ["N", 0.5, 0.5, 0.5438], ["N", 0.6667, 0.8333, 0.5438], ["N", 0.5, 0.0, 0.5438], ["N", 0.6667, 0.3333, 0.5438], ["N", 0.8333, 0.6667, 0.5438], ["N", 0.8333, 0.1667, 0.5438], ["Ga", 0.0, 0.5, 0.5009], ["Ga", 0.1667, 0.8333, 0.5009], ["Ga", 0.0, 0.0, 0.5009], ["Ga", 0.1667, 0.3333, 0.5009], ["Ga", 0.3333, 0.6667, 0.5009], ["Ga", 0.3333, 0.1667, 0.5009], ["Ga", 0.5, 0.5, 0.5009], ["Ga", 0.6667, 0.8333, 0.5009], ["Ga", 0.5, 0.0, 0.5009], ["Ga", 0.6667, 0.3333, 0.5009], ["Ga", 0.8333, 0.6667, 0.5009], ["Ga", 0.8333, 0.1667, 0.5009], ["N", 0.1667, 0.6667, 0.4869], ["N", 0.3333, 1.0, 0.4869], ["N", 0.1667, 0.1667, 0.4869], ["N", 0.3333, 0.5, 0.4869], ["N", 0.5, 0.8333, 0.4869], ["N", 0.5, 0.3333, 0.4869], ["N", 0.6667, 0.6667, 0.4869], ["N", 0.8333, 1.0, 0.4869], ["N", 0.6667, 0.1667, 0.4869], ["N", 0.8333, 0.5, 0.4869], ["N", 0.0, 0.8333, 0.4869], ["N", 1.0, 0.3333, 0.4869], ["Ga", 0.1667, 0.6667, 0.444], ["Ga", 0.3333, 1.0, 0.444], ["Ga", 0.1667, 0.1667, 0.444], ["Ga", 0.3333, 0.5, 0.444], ["Ga", 0.5, 0.8333, 0.444], ["Ga", 0.5, 0.3333, 0.444], ["Ga", 0.6667, 0.6667, 0.444], ["Ga", 0.8333, 1.0, 0.444], ["Ga", 0.6667, 0.1667, 0.444], ["Ga", 0.8333, 0.5, 0.444], ["Ga", 0.0, 0.8333, 0.444], ["Ga", 1.0, 0.3333, 0.444], ["N", 0.0, 0.5, 0.43], ["N", 0.1667, 0.8333, 0.43], ["N", 0.0, 0.0, 0.43], ["N", 0.1667, 0.3333, 0.43], ["N", 0.3333, 0.6667, 0.43], ["N", 0.3333, 0.1667, 0.43], ["N", 0.5, 0.5, 0.43], ["N", 0.6667, 0.8333, 0.43], ["N", 0.5, 0.0, 0.43], ["N", 0.6667, 0.3333, 0.43], ["N", 0.8333, 0.6667, 0.43], ["N", 0.8333, 0.1667, 0.43], ["Ga", 0.0, 0.5, 0.3871], ["Ga", 0.1667, 0.8333, 0.3871], ["Ga", 0.0, 0.0, 0.3871], ["Ga", 0.1667, 0.3333, 0.3871], ["Ga", 0.3333, 0.6667, 0.3871], ["Ga", 0.3333, 0.1667, 0.3871], ["Ga", 0.5, 0.5, 0.3871], ["Ga", 0.6667, 0.8333, 0.3871], ["Ga", 0.5, 0.0, 0.3871], ["Ga", 0.6667, 0.3333, 0.3871], ["Ga", 0.8333, 0.6667, 0.3871], ["Ga", 0.8333, 0.1667, 0.3871], ["N", 0.1667, 0.6667, 0.3731], ["N", 0.3333, 1.0, 0.3731], ["N", 0.1667, 0.1667, 0.3731], ["N", 0.3333, 0.5, 0.3731], ["N", 0.5, 0.8333, 0.3731], ["N", 0.5, 0.3333, 0.3731], ["N", 0.6667, 0.6667, 0.3731], ["N", 0.8333, 1.0, 0.3731], ["N", 0.6667, 0.1667, 0.3731], ["N", 0.8333, 0.5, 0.3731], ["N", 0.0, 0.8333, 0.3731], ["N", 1.0, 0.3333, 0.3731], ["H", 0.3333, 1.0, 0.3507], ["H", 0.1667, 0.1667, 0.3507], ["H", 0.3333, 0.5, 0.3507], ["H", 0.5, 0.8333, 0.3507], ["H", 0.6667, 0.6667, 0.3507], ["H", 0.6667, 0.1667, 0.3507], ["H", 0.8333, 0.5, 0.3507], ["H", 0.0, 0.8333, 0.3507], ["H", 1.0, 0.3333, 0.3507], ["Ga", 0.0067, 0.503, 0.9995], ["Ga", 0.1647, 0.833, 0.0004], ["Ga", 0.9988, 0.9986, 0.0013], ["Ga", 0.17, 0.3399, 0.0005], ["Ga", 0.3367, 0.6679, 0.001], ["Ga", 0.3287, 0.1649, 0.9974], ["Ga", 0.5034, 0.4979, 0.9971], ["Ga", 0.6743, 0.8365, 0.0008], ["Ga", 0.5061, 0.0044, 0.0022], ["Ga", 0.6696, 0.3344, 0.9986], ["Ga", 0.8353, 0.6633, 1.0], ["Ga", 0.8413, 0.172, 0.001], ["N", 0.172, 0.6706, 0.0144], ["N", 0.3345, 0.0005, 0.0128], ["N", 0.1652, 0.1695, 0.0138], ["N", 0.3406, 0.5027, 0.0136], ["N", 0.5049, 0.8345, 0.0142], ["N", 0.4991, 0.3298, 0.0125], ["N", 0.669, 0.6661, 0.0128], ["N", 0.8349, 0.0036, 0.0147], ["N", 0.6731, 0.1701, 0.0146], ["N", 0.8371, 0.4985, 0.014], ["N", 0.9985, 0.831, 0.0152], ["N", 0.0036, 0.338, 0.0148], ["Ga", 0.1671, 0.6671, 0.0569], ["Ga", 0.3331, 0.0004, 0.0563], ["Ga", 0.1669, 0.1673, 0.0565], ["Ga", 0.3351, 0.5001, 0.0565], ["Ga", 0.5006, 0.8332, 0.057], ["Ga", 0.4997, 0.3325, 0.0556], ["Ga", 0.6667, 0.6656, 0.0562], ["Ga", 0.8336, 0.0006, 0.0572], ["Ga", 0.6682, 0.1682, 0.057], ["Ga", 0.8338, 0.4992, 0.0565], ["Ga", 0.9993, 0.8324, 0.0572], ["Ga", 0.0006, 0.3343, 0.0571], ["N", 0.0, 0.5, 0.0709], ["N", 0.1667, 0.8333, 0.0709], ["N", 0.0, 0.0, 0.0709], ["N", 0.1667, 0.3333, 0.0709], ["N", 0.3333, 0.6667, 0.0709], ["N", 0.3333, 0.1667, 0.0709], ["N", 0.5, 0.5, 0.0709], ["N", 0.6667, 0.8333, 0.0709], ["N", 0.5, 0.0, 0.0709], ["N", 0.6667, 0.3333, 0.0709], ["N", 0.8333, 0.6667, 0.0709], ["N", 0.8333, 0.1667, 0.0709], ["Ga", 0.0, 0.5, 0.1138], ["Ga", 0.1667, 0.8333, 0.1138], ["Ga", 0.0, 0.0, 0.1138], ["Ga", 0.1667, 0.3333, 0.1138], ["Ga", 0.3333, 0.6667, 0.1138], ["Ga", 0.3333, 0.1667, 0.1138], ["Ga", 0.5, 0.5, 0.1138], ["Ga", 0.6667, 0.8333, 0.1138], ["Ga", 0.5, 0.0, 0.1138], ["Ga", 0.6667, 0.3333, 0.1138], ["Ga", 0.8333, 0.6667, 0.1138], ["Ga", 0.8333, 0.1667, 0.1138], ["N", 0.1667, 0.6667, 0.1278], ["N", 0.3333, 1.0, 0.1278], ["N", 0.1667, 0.1667, 0.1278], ["N", 0.3333, 0.5, 0.1278], ["N", 0.5, 0.8333, 0.1278], ["N", 0.5, 0.3333, 0.1278], ["N", 0.6667, 0.6667, 0.1278], ["N", 0.8333, 1.0, 0.1278], ["N", 0.6667, 0.1667, 0.1278], ["N", 0.8333, 0.5, 0.1278], ["N", 0.0, 0.8333, 0.1278], ["N", 1.0, 0.3333, 0.1278], ["Ga", 0.1667, 0.6667, 0.1707], ["Ga", 0.3333, 1.0, 0.1707], ["Ga", 0.1667, 0.1667, 0.1707], ["Ga", 0.3333, 0.5, 0.1707], ["Ga", 0.5, 0.8333, 0.1707], ["Ga", 0.5, 0.3333, 0.1707], ["Ga", 0.6667, 0.6667, 0.1707], ["Ga", 0.8333, 1.0, 0.1707], ["Ga", 0.6667, 0.1667, 0.1707], ["Ga", 0.8333, 0.5, 0.1707], ["Ga", 0.0, 0.8333, 0.1707], ["Ga", 1.0, 0.3333, 0.1707], ["N", 0.0, 0.5, 0.1847], ["N", 0.1667, 0.8333, 0.1847], ["N", 0.0, 0.0, 0.1847], ["N", 0.1667, 0.3333, 0.1847], ["N", 0.3333, 0.6667, 0.1847], ["N", 0.3333, 0.1667, 0.1847], ["N", 0.5, 0.5, 0.1847], ["N", 0.6667, 0.8333, 0.1847], ["N", 0.5, 0.0, 0.1847], ["N", 0.6667, 0.3333, 0.1847], ["N", 0.8333, 0.6667, 0.1847], ["N", 0.8333, 0.1667, 0.1847], ["Ga", 0.0, 0.5, 0.2276], ["Ga", 0.1667, 0.8333, 0.2276], ["Ga", 0.0, 0.0, 0.2276], ["Ga", 0.1667, 0.3333, 0.2276], ["Ga", 0.3333, 0.6667, 0.2276], ["Ga", 0.3333, 0.1667, 0.2276], ["Ga", 0.5, 0.5, 0.2276], ["Ga", 0.6667, 0.8333, 0.2276], ["Ga", 0.5, 0.0, 0.2276], ["Ga", 0.6667, 0.3333, 0.2276], ["Ga", 0.8333, 0.6667, 0.2276], ["Ga", 0.8333, 0.1667, 0.2276], ["N", 0.1667, 0.6667, 0.2416], ["N", 0.3333, 1.0, 0.2416], ["N", 0.1667, 0.1667, 0.2416], ["N", 0.3333, 0.5, 0.2416], ["N", 0.5, 0.8333, 0.2416], ["N", 0.5, 0.3333, 0.2416], ["N", 0.6667, 0.6667, 0.2416], ["N", 0.8333, 1.0, 0.2416], ["N", 0.6667, 0.1667, 0.2416], ["N", 0.8333, 0.5, 0.2416], ["N", 0.0, 0.8333, 0.2416], ["N", 1.0, 0.3333, 0.2416], ["H", 0.3333, 1.0, 0.264], ["H", 0.1667, 0.1667, 0.264], ["H", 0.3333, 0.5, 0.264], ["H", 0.5, 0.8333, 0.264], ["H", 0.6667, 0.6667, 0.264], ["H", 0.6667, 0.1667, 0.264], ["H", 0.8333, 0.5, 0.264], ["H", 0.0, 0.8333, 0.264], ["H", 1.0, 0.3333, 0.264], ["Al", 0.4916, 0.9431, 0.8453], ["O", 0.0332, 0.9922, 0.7614], ["O", 0.1636, 0.3832, 0.9615], ["O", 0.1632, 0.3301, 0.6565], ["Mg", 0.5154, 0.1807, 0.6704], ["Al", 0.9742, 0.7815, 0.6744], ["O", 0.9942, 0.9136, 0.9129], ["O", 0.7184, 0.188, 0.7536], ["Al", 0.5856, 0.0743, 0.7298], ["O", 0.0495, 0.5435, 0.9598], ["Al", 0.9617, 0.6724, 0.7958], ["O", 0.887, 0.4472, 0.8676], ["Al", 0.6668, 0.5519, 0.9353], ["O", 0.3222, 0.9887, 0.792], ["O", 0.5243, 0.2954, 0.7923], ["O", 0.6421, 0.9617, 0.8587], ["O", 0.0549, 0.0822, 0.8176], ["O", 0.455, 0.938, 0.7513], ["O", 0.673, 0.8275, 0.655], ["O", 0.748, 0.7216, 0.918], ["Al", 0.3311, 0.8596, 0.9043], ["Al", 0.1395, 0.9818, 0.9411], ["Al", 0.4404, 0.1436, 0.8122], ["Al", 0.0191, 0.0798, 0.8918], ["Mg", 0.7164, 0.3376, 0.8923], ["O", 0.8235, 0.3013, 0.7007], ["O", 0.5036, 0.5107, 0.6539], ["O", 0.1193, 0.8247, 0.9605], ["O", 0.2843, 0.7037, 0.7729], ["O", 0.1138, 0.0212, 0.8661], ["O", 0.5143, 0.4818, 0.957], ["O", 0.6758, 0.312, 0.9591], ["O", 0.2982, 0.1623, 0.7565], ["O", 0.4758, 0.1253, 0.7111], ["O", 0.3772, 0.2269, 0.6537], ["Al", 0.9346, 0.3372, 0.7315], ["O", 0.3284, 0.5623, 0.811], ["O", 0.83, 0.0069, 0.9063], ["Al", 0.3932, 0.3184, 0.7776], ["O", 0.3613, 0.6891, 0.9599], ["Al", 0.72, 0.1565, 0.7912], ["O", 0.3413, 0.149, 0.842], ["O", 0.1395, 0.8088, 0.6569], ["O", 0.0625, 0.8439, 0.8066], ["O", 0.4495, 0.6852, 0.7369], ["O", 0.8475, 0.169, 0.6515], ["Al", 0.3959, 0.469, 0.8281], ["O", 0.4443, 0.9748, 0.6556], ["O", 0.8958, 0.6928, 0.7597], ["O", 0.5539, 0.0612, 0.8126], ["O", 0.1687, 0.5362, 0.8605], ["Al", 0.7403, 0.6628, 0.8335], ["O", 0.6184, 0.3205, 0.8538], ["O", 0.0788, 0.4192, 0.7049], ["O", 0.8573, 0.1927, 0.9589], ["O", 0.101, 0.1839, 0.9228], ["O", 0.2918, 0.3122, 0.8081], ["Al", 0.3003, 0.0676, 0.8791], ["O", 0.251, 0.9607, 0.9133], ["O", 0.8135, 0.5669, 0.8177], ["Mg", 0.0024, 0.1363, 0.7818], ["O", 0.9857, 0.4569, 0.6549], ["Al", 0.7826, 0.41, 0.8359], ["O", 0.4667, 0.3717, 0.7105], ["O", 0.3895, 0.966, 0.8718], ["O", 0.0084, 0.3071, 0.7654], ["Al", 0.3009, 0.7883, 0.7393], ["O", 0.3393, 0.4894, 0.6965], ["Al", 0.2212, 0.5483, 0.936], ["Al", 0.6889, 0.1713, 0.9471], ["Al", 0.4672, 0.5278, 0.7235], ["O", 0.1535, 0.8179, 0.7441], ["Al", 0.9903, 0.9143, 0.832], ["O", 0.7465, 0.8468, 0.7523], ["O", 0.8278, 0.6196, 0.9595], ["O", 0.6309, 0.6741, 0.706], ["Al", 0.998, 0.6576, 0.9457], ["Al", 0.8459, 0.4395, 0.6777], ["O", 0.2983, 0.6632, 0.6544], ["Al", 0.2295, 0.5523, 0.6874], ["Al", 0.0494, 0.0526, 0.6914], ["O", 0.7989, 0.8141, 0.8124], ["O", 0.9488, 0.1303, 0.6972], ["O", 0.5517, 0.0072, 0.9625], ["O", 0.8023, 0.0586, 0.7936], ["Al", 0.6161, 0.8101, 0.7255], ["O", 0.8784, 0.7678, 0.8588], ["O", 0.0491, 0.4065, 0.9111], ["Mg", 0.3249, 0.3132, 0.9315], ["Al", 0.0205, 0.2728, 0.9379], ["Al", 0.503, 0.3735, 0.8729], ["O", 0.2638, 0.7252, 0.7031], ["O", 0.2111, 0.6786, 0.9103], ["Al", 0.8935, 0.7473, 0.8961], ["Al", 0.5185, 0.8397, 0.9487], ["Al", 0.3665, 0.1945, 0.721], ["O", 0.538, 0.8055, 0.7905], ["O", 0.0099, 0.9626, 0.6567], ["Al", 0.6491, 0.6644, 0.6678], ["O", 0.081, 0.231, 0.8673], ["Al", 0.2227, 0.6261, 0.8261], ["Al", 0.9917, 0.6532, 0.7338], ["O", 0.2745, 0.1395, 0.959], ["O", 0.3501, 0.8046, 0.827], ["Al", 0.9883, 0.289, 0.6752], ["O", 0.224, 0.1679, 0.6986], ["Mg", 0.7616, 0.011, 0.6771], ["O", 0.334, 0.3842, 0.8614], ["O", 0.825, 0.3244, 0.8075], ["Al", 0.3411, 0.3455, 0.6763], ["O", 0.6885, 0.3508, 0.6563], ["O", 0.6334, 0.962, 0.7097], ["O", 0.6927, 0.1635, 0.909], ["O", 0.3049, 0.4766, 0.9131], ["O", 0.9635, 0.8727, 0.7072], ["Al", 0.718, 0.8805, 0.79], ["Al", 0.4094, 0.8817, 0.7899], ["O", 0.6771, 0.8476, 0.959], ["Al", 0.0457, 0.5423, 0.8883], ["O", 0.5042, 0.8768, 0.9123], ["Al", 0.1957, 0.194, 0.8409], ["Al", 0.1752, 0.9671, 0.7724], ["O", 0.3852, 0.2339, 0.8967], ["Al", 0.197, 0.404, 0.8816], ["O", 0.9634, 0.6407, 0.9075], ["O", 0.6358, 0.4586, 0.9021], ["O", 0.5683, 0.5434, 0.8413], ["Al", 0.8334, 0.8928, 0.9354], ["Al", 0.9762, 0.4252, 0.7849], ["Al", 0.2989, 0.8155, 0.6687], ["Al", 0.9024, 0.8465, 0.7446], ["O", 0.9725, 0.9648, 0.9623], ["O", 0.9589, 0.4956, 0.7507], ["O", 0.9325, 0.615, 0.6968], ["O", 0.4355, 0.4875, 0.7632], ["O", 0.0598, 0.5804, 0.8063], ["Al", 0.4059, 0.6377, 0.7752], ["O", 0.8121, 0.6764, 0.6547], ["Al", 0.6744, 0.0053, 0.8945]]}, "definitions": "The barrier for holes is the channel's valence edge less the insulator's, and that for electrons is the insulator's conduction edge less the channel's. By our own rule, the glass's valence edge passes over one filled level for every 20 anions, which in oxides usually puts it 0.2 to 0.7 eV under the highest, and with nitrogen can put it further. Its conduction edge passes over up to as many empty levels that are spread over fewer than ten atoms.", "run_times": ["r²SCAN and HSE06 on the channel's crystal (4 atoms): 11 s on 16 vCPUs (Intel Xeon).", "melt, quench and vibrations of the glass with PET-MAD, 6 runs (125 atoms): 3,907 to 4,171 s each on 4 vCPUs (AMD EPYC).", "r²SCAN relaxation of the glass in the DFT code, 6 runs (125 atoms): 93 to 195 s each on 16 vCPUs (AMD EPYC).", "levels of the glass in the DFT code, once with HSE06 and twice with dielectric-dependent PBE0, 6 runs (125 atoms): 194 to 330 s each on 16 vCPUs (AMD EPYC).", "melt and quench of the insulator on the channel with PET-MAD, 10 runs (307 atoms): 733 to 1,926 s each on 16 vCPUs (AMD EPYC, Intel Xeon).", "r²SCAN relaxation of the stack in the DFT code, 10 runs (397 atoms): 263 to 582 s each on 16 vCPUs (AMD EPYC, Intel Xeon)."]}